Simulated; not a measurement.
{"formula": "Cs2MnSnTe4", "space_group": "Fddd", "property": "effective masses", "method": {"name": "r²SCAN+rVV10 without spin–orbit coupling or phonons, as the bare bands' conductivity masses, averaged over each edge's carriers at 300 K", "program": "The DFT code and BoltzTraP2 26.3.1", "known_error": "We have no test on magnets or on bands as narrow as its holes', whose masses depend strongly on the functional, and whose real carriers often hop as small polarons."}, "notes": ["A carrier's mass is the harmonic mean over directions.", "The distance to the next band is the least at one k-point, among the states within 0.1 eV of the edge.", "The masses are averaged over magnetic domains.", "Spin–orbit coupling on its heavy atoms can change the masses markedly.", "The moments are held in their order, which a real crystal may have lost at 300 K. Another order, even of nearly the same energy, can halve or double a heavy mass.", "The remaining notes are on the crystal's structure and ground state.", "Without a U, the gap in r²SCAN+rVV10 of a compound with moments on an open d shell can be several times too narrow.", "r²SCAN+rVV10 can choose the wrong magnetic order, or give one to a crystal that really has none."], "values": {"electron_mass_mₑ": 0.34, "electron_masses_by_direction_mₑ": {"along c": 0.22, "along a": 0.43, "along b": 0.52}, "electron_density_of_states_mass_mₑ": 0.39, "effective_density_of_conduction_states_at_300_K_per_cm3": 6e+18, "distance_to_the_next_conduction_band_of_its_spin_eV": 0.2, "hole_mass_mₑ": 3.3, "hole_masses_by_direction_mₑ": {"along b": 1.9, "along a": 5.1, "along c": 5.1}, "hole_density_of_states_mass_mₑ": 4.4, "effective_density_of_valence_states_at_300_K_per_cm3": 2.3e+20, "distance_to_the_next_valence_band_of_its_spin_eV": 0.0}, "structure": {"origin_choice": 2, "cell": {"a": 6.768, "b": 14.936, "c": 25.973}, "sites": [["Cs", "16g", 0.125, 0.125, 0.4403], ["Mn", "8a", 0.125, 0.125, 0.125], ["Sn", "8b", 0.125, 0.125, 0.625], ["Te", "32h", 0.1241, 0.2751, 0.9363]], "relaxed_in": "r²SCAN+rVV10", "starting_structure": "a measured one from the Crystallography Open Database"}, "ground_state": {"method": "r²SCAN+rVV10", "program": "dft", "energy_above_hull_meV_per_atom": 4, "magnetic_order": "antiferromagnetic"}, "notes_on_the_results": {"notes": ["The magnetic cell is twice as large as the crystal's primitive cell. That folds the bands, so the next band can be the same one, brought from another wavevector."]}, "run_times": {"this_property": ["r²SCAN+rVV10 single point with band energies, 7 runs (32 atoms, 48 k-points, spin-polarised): from 56 s (bands at 1 k-point) to 13 min (bands at 261 k-points) on 16 vCPUs (AMD EPYC), summing to 50 min.", "BoltzTraP2, band interpolation and Boltzmann transport (32 atoms, 18 bands, 708 irreducible k-points): 25 s on 4 vCPUs (Intel Xeon).", "Together these used 13 vCPU-hours."]}}